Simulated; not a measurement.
{"formula": "Ca2FeRhO6", "space_group": "P2_1/c", "property": "band gap", "method": {"name": "HSE06, without phonons or spin–orbit coupling", "program": "dft", "known_error": "In our tests on 44 magnetic insulators of 3d metals, HSE06 missed the measured gap, mostly an edge of absorption, by 0.7 eV on average, and was usually too wide."}, "notes": ["Whether the gap is direct is judged in the zone of the magnetic cell, which is twice as large as the crystal's primitive cell and folds its bands.", "An atomic sphere holds only a third to three quarters of a 4d or 5d ion's spin.", "The remaining notes are on the crystal's structure and ground state.", "r²SCAN+U can choose the wrong magnetic order, or give one to a crystal that really has none."], "caution": "Some of these results are doubtful; see the notes after them.", "structure": {"cell": {"a": 5.355, "b": 5.476, "c": 9.363, "beta": 125.03}, "sites": [["Ca", "4e", 0.2592, 0.0536, 0.7483], ["Fe", "2a", 0, 0, 0], ["Rh", "2d", 0.5, 0, 0.5], ["O", "4e", 0.164, 0.023, 0.2496], ["O", "4e", 0.2463, 0.7032, 0.0455], ["O", "4e", 0.3504, 0.2096, 0.0438]], "relaxed_in": "r²SCAN+U (U = 2.5 eV on Fe)", "starting_structure": "a calculated one from the Alexandria database"}, "values": {"band_gap_eV": 1.15, "gap_type": "indirect", "least_direct_gap_eV": 1.18, "sizes_of_the_largest_moments_within_atomic_spheres_μB": {"Fe": 3.93, "Rh": 0.97, "O": 0.26}}, "ground_state": {"method": "r²SCAN+U", "program": "dft", "energy_above_hull_meV_per_atom": 7, "band_gap_eV": 0.0, "magnetic_order": "antiferromagnetic"}, "notes_on_the_results": {"notes": ["HSE06 can hold up moments and open a false gap in a compound of a 4d or 5d metal that is really a metal, as many ruthenates and molybdates are.", "The structure was relaxed as a metal's, since r²SCAN+U leaves it no gap.", "The remaining notes are on the crystal's structure and ground state.", "Learned potentials relaxed some other structures of this formula and put them higher, and DFT didn't calculate them, so one may still be lower.", "In its magnetic order, a distortion shifts atoms by up to 0.03 Å, which is averaged out in the structure that is given.", "The crystal comes out as a metal with its U, which suits insulators: a U favours moments, and an order of charges or orbitals that would open a gap can be missed.", "The ground state leaves out spin–orbit coupling, which is strong on Rh, and can change or remove the moments, and with them the order and any gap."]}, "run_times": {"this_property": ["HSE06 single point with band energies, 2 runs (40 atoms, 45 k-points, spin-polarised): 3.2 min (bands at 7 k-points) and 3.7 min (bands at 11 k-points) on 32 vCPUs (AMD EPYC)."]}}